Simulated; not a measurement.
{"formula": "SrPd4SnP2", "space_group": "P4/mmm", "property": "relaxed structure and formation energy", "method": {"name": "r²SCAN", "program": "our DFT code", "known_error": "On compounds other than oxides and halides in our tests, it missed measured formation enthalpies by 0.06 eV per atom and volumes by 1.6% on average. Its competing phases and elements may have used any of our builds. Put on one zero, their energies agreed within 0.13 meV per atom in nine of ten, but about one magnetic run in fifty ended in another state."}, "notes": ["A learned potential took the relaxation's first steps, and DFT finished it. No distortion of lower symmetry was looked for, except any that an order of spins or orbitals brings, so the crystal may be unstable against one.", "The values with spin–orbit coupling rest on a further run, with no atom moved. All the others leave it out.", "The hull is built from a list of measured and predicted phases of these elements, in the same method. Most of those were relaxed by a learned potential and then loosely by DFT, which in a few left the potential's cell as it was.", "In our tests the cohesive energies of 22 transition metals missed by 0.4 eV per atom on average, and a compound carries its elements' errors in proportion.", "The states at the Fermi level are averaged over about 0.1 eV.", "Our list of phases has no other structure of this formula, so none was compared.", "r²SCAN puts grey tin, the reference for Sn, about 0.1 eV per atom too far below white tin, the metal (against the real difference in Mehl et al., arXiv:2010.07168). So a metal's formation energy can be about 0.1 eV too high for each Sn atom, as our fit to measured intermetallics also finds, with a wide scatter. That changes its energy above the hull only where elemental Sn is a competing phase."], "structure": {"cell": {"a": 4.292, "c": 7.932}, "sites": [["Sr", "1a", 0, 0, 0], ["Pd", "4i", 0, 0.5, 0.2963], ["Sn", "1b", 0, 0, 0.5], ["P", "2h", 0.5, 0.5, 0.1435]], "relaxed_in": "r²SCAN", "before_relaxation": {"source": "a calculated one from the Alexandria database", "space_group": "P4/mmm", "cell": {"a": 4.32, "c": 7.99}, "sites": [["Sr", "1a", 0, 0, 0], ["Pd", "4i", 0, 0.5, 0.2939], ["Sn", "1b", 0, 0, 0.5], ["P", "2h", 0.5, 0.5, 0.1424]]}}, "values": {"formation_energy_eV_per_atom": -0.723, "energy_above_hull_meV_per_atom": 49, "cohesive_energy_eV_per_atom": 4.25, "band_gap_eV": 0.0, "states_at_fermi_level_per_eV_per_atom": 0.39, "unenhanced_sommerfeld_coefficient_mJ_per_K2_per_mol_of_atoms": 0.93, "density_g_per_cm3": 7.89, "volume_Å3_per_atom": 18.26, "magnetic_order": "none", "formation_energy_with_spin_orbit_eV_per_atom": -0.72, "band_gap_with_spin_orbit_eV": 0.0, "states_at_fermi_level_with_spin_orbit_per_eV_per_atom": 0.4, "dimensions_of_bonding": 3, "is_polar": false, "nearest_neighbours_Å": {"P–P": 2.28, "Pd–P": 2.46, "Pd–Sn": 2.69, "Sr–Pd": 3.18}, "neighbours": {"Sr": "8 Pd at 3.18 Å and 8 P at 3.24 Å", "Pd": "2 P at 2.46 Å, 2 Sn at 2.69 Å, 4 Pd at 3.03 Å and 2 Sr at 3.18 Å", "Sn": "8 Pd at 2.69 Å [cube]", "P": "1 P at 2.28 Å, 4 Pd at 2.46 Å and 4 Sr at 3.24 Å"}, "shortest_distances_of_other_pairs_Å": {"Sr–Sn": 3.97}, "lowest_mixture_of_other_formulas": [{"formula": "Sr2Pd4P3", "space_group": "I-4m2", "share_of_atoms": 0.562, "formation_energy_eV_per_atom": -0.967, "structure_is_by_analogy": true}, {"formula": "PdSn", "space_group": "Pnma", "share_of_atoms": 0.196, "formation_energy_eV_per_atom": -0.503, "structure_is_from": "the Materials Project"}, {"formula": "Pd5SnP", "space_group": "P4/mmm", "share_of_atoms": 0.188, "formation_energy_eV_per_atom": -0.552, "structure_is_from": "the Materials Project"}, {"formula": "PdP2", "space_group": "C2/c", "share_of_atoms": 0.054, "formation_energy_eV_per_atom": -0.497, "structure_is_from": "the Materials Project"}], "energy_above_that_mixture_meV_per_atom": 49}, "repeats": [{"of": "relaxation and ground state", "report": ["VASP relaxed SrPd₄SnP₂ again in r²SCAN, from our DFT code's structure but with its own starting spins, with VASP's own PAW files and energies of the elements. Our DFT code's values are in brackets.", "It has space group P4/mmm, with a = 4.293 Å (4.292 Å), c = 7.929 Å (7.932 Å), and no atom shifted by more than 0.007 Å within the cell.", "Formation energy: −0.722 eV per atom (−0.723).", "Volume: 18.27 Å³ per atom (18.26).", "Gap: 0.00 eV (0.00)."], "run_times": {"this_calculation": ["The learned potential PET-OMat, finite-difference Hessian to precondition DFT's relaxation, 2 runs (8 atoms): 10 s each on 4 vCPUs (AMD EPYC)."]}}], "notes_on_the_results": {"notes": ["Through its 8 P, Sr shares faces with 4 Sr, and edges with 4 Sr. That count leaves out Pd and Sn.", "The formation energy is relative to fcc Sr (ferromagnetic in r²SCAN, unlike the real metal; the moments lower that metal by about 8 meV per Sr atom), fcc Pd (ferromagnetic in r²SCAN, unlike the real metal; the moments lower that metal by about 10 meV per Pd atom), grey Sn and black P (measured enthalpies usually start from red P or else from white P, which lies higher).", "No lower state came from starting with parallel spins."]}, "run_times": {"relaxation_and_ground_state": ["The learned potential PET-MAD, first guess at the structure, which DFT may not use (8 atoms): 11 s on 4 vCPUs (AMD EPYC).", "Our DFT code, r²SCAN single point, 5 runs (8 atoms): from 8 s (216 k-points, light settings) to 16 s (576 k-points) on 4 vCPUs (AMD EPYC), summing to 57 s.", "Our DFT code, r²SCAN relaxation (8 atoms, 294 k-points, 5 steps): 17 s on 4 vCPUs (AMD EPYC).", "Our DFT code, r²SCAN relaxation (8 atoms, 576 k-points, 4 steps): 11 s on 16 vCPUs (AMD EPYC).", "Our DFT code, r²SCAN single point with band energies (8 atoms, 294 k-points, bands at 160 k-points): 14 s on 4 vCPUs (AMD EPYC).", "Our DFT code, r²SCAN single point with density of states (8 atoms, 128 k-points, 1,024-point k-mesh for the density of states): 13 s on 4 vCPUs (AMD EPYC).", "Our DFT code, r²SCAN+SOC single point with density of states (8 atoms, 128 k-points, 1,024-point k-mesh for the density of states): 17 s on 16 vCPUs (AMD EPYC).", "Together these used 15 vCPU-minutes."]}}